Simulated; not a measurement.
{"formula": "RaGeF6", "space_group": "R-3", "property": "relaxed structure and formation energy", "method": {"name": "r²SCAN", "program": "dft", "known_error": "On oxides and halides in our tests, it missed measured formation enthalpies by 0.07 eV per atom and volumes by 1% on average."}, "notes": ["A learned potential took the relaxation's first steps, and DFT finished it. No distortion of lower symmetry was looked for, except any that an order of spins or orbitals brings, so the crystal may be unstable against one.", "The values with spin–orbit coupling rest on a further run, with no atom moved. All the others leave it out.", "The hull is built from a list of measured and predicted phases of these elements, in the same method. Most of those were relaxed by a learned potential and then loosely by DFT, which in a few left the potential's cell as it was.", "The formation energy is relative to bcc Ra, diamond Ge and F₂ molecules.", "Nearly all the compounds of Ra from which the hull is built are copies of like elements' compounds, so a missing competing phase is likelier than usual.", "Radium has no stable isotope, so this crystal is radioactive.", "The gap of a halide in r²SCAN is typically 25 to 35% too narrow, by our tests."], "structure": {"cell": {"a": 7.406, "c": 7.28}, "sites": [["Ra", "3a", 0, 0, 0], ["Ge", "3b", 0, 0, 0.5], ["F", "18f", 0.0749, 0.2223, 0.6473]], "relaxed_in": "r²SCAN", "before_relaxation": {"source": "a guess, made by putting other elements into another crystal's structure, with its cell estimated from like compounds, by learned potentials and a fit to DFT's volumes", "space_group": "R-3", "cell": {"a": 7.399, "c": 7.226}, "sites": [["Ra", "3a", 0, 0, 0], ["Ge", "3b", 0, 0, 0.5], ["F", "18f", 0.0528, 0.2183, 0.6469]]}}, "values": {"formation_energy_eV_per_atom": -3.351, "energy_above_hull_meV_per_atom": 0, "cohesive_energy_eV_per_atom": 4.68, "band_gap_eV": 7.06, "gap_is_direct": true, "least_direct_gap_eV": 7.06, "density_g_per_cm3": 5.94, "volume_Å3_per_atom": 14.41, "magnetic_order": "none", "formation_energy_with_spin_orbit_eV_per_atom": -3.348, "band_gap_with_spin_orbit_eV": 7.06, "least_direct_gap_with_spin_orbit_eV": 7.06, "dimensions_of_bonding": 3, "is_polar": false, "nearest_neighbours_Å": {"Ge–F": 1.8, "Ra–F": 2.87}, "neighbours": {"Ra": "12 F (6 at 2.87 and 6 at 2.95 Å)", "Ge": "6 F at 1.80 Å [GeF₆ octahedron]", "F": "1 Ge at 1.80 Å and 2 Ra at 2.87 and 2.95 Å"}, "shortest_distances_of_other_pairs_Å": {"Ra–Ge": 3.64}, "lowest_mixture_of_other_formulas": [{"formula": "Ra2GeF8", "space_group": "C2/m", "share_of_atoms": 0.688, "formation_energy_eV_per_atom": -3.532, "structure_is_by_analogy": true}, {"formula": "GeF4", "space_group": "Cmce", "share_of_atoms": 0.312, "formation_energy_eV_per_atom": -2.532, "structure_is_from": "our own calculations"}], "energy_above_that_mixture_meV_per_atom": -131}, "notes_on_the_results": {"notes": ["Through its 12 F, Ra shares faces with 2 Ge, edges with 6 Ra, and corners with 6 Ge. Through its 6 F, Ge shares faces with 2 Ra, and corners with 6 Ra.", "The GeF₄ in the mixture lies 4 meV per atom below a measured form, which is in space group I-43m (COD 1530188).", "Another structure of this formula, one built by analogy with a form of BaGeF₆, in space group R-3m, lies 1 meV per atom above the crystal, which counts as a tie, and its volume is about 2% larger.", "The relaxed crystal is itself among the listed phases, one built by analogy with a form of BaSnF₆.", "No moments survive from a start with parallel spins.", "The band gap is direct, at Γ."]}, "run_times": {"relaxation_and_ground_state": ["The learned potential PET-MAD, first guess at the structure, which DFT may not use (8 atoms): 14 s on 4 vCPUs (AMD EPYC).", "r²SCAN single point, 3 runs (8 atoms): from 4 s (54 k-points) to 22 s (81 k-points, spin-polarised) on 4 vCPUs, summing to 33 s.", "r²SCAN relaxation (8 atoms, 81 k-points, 8 steps): 45 s on 4 vCPUs (Intel Xeon).", "r²SCAN single point with band energies, 2 runs (8 atoms, 100 k-points): 4 s (bands at 3 k-points) and 8 s (bands at 108 k-points) on 4 vCPUs (AMD EPYC).", "r²SCAN+SOC single point with band energies (8 atoms, 54 k-points, bands at 8 k-points): 16 s on 4 vCPUs (AMD EPYC).", "Together these used 8.0 vCPU-minutes."]}}